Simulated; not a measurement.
{"formula": "Sr2MnTe2F2", "space_group": "P-4m2", "property": "relaxed structure and formation energy", "method": {"name": "r²SCAN", "program": "dft", "known_error": "On compounds other than oxides and halides in our tests, it missed measured formation enthalpies by 0.06 eV per atom and volumes by 1.6% on average. Its competing phases and elements may have used any of our builds. Put on one zero, their energies agreed within 0.13 meV per atom in nine of ten, but about one magnetic run in fifty ended in another state."}, "notes": ["A learned potential took the relaxation's first steps, and DFT finished it. No distortion of lower symmetry was looked for, except any that an order of spins or orbitals brings, so the crystal may be unstable against one.", "The values with spin–orbit coupling rest on a further run, with no atom moved and the spins started along c. All the others leave it out.", "The hull is built from a list of measured and predicted phases of these elements, in the same method. Most of those were relaxed by a learned potential and then loosely by DFT, which in a few left the potential's cell as it was.", "In our tests the cohesive energies of 22 transition metals missed by 0.4 eV per atom on average, and a compound carries its elements' errors in proportion.", "A label such as F1 counts that element's sites, in the structure's order.", "Our list of phases has no other structure of this formula, so none was compared.", "Its gap is called direct or indirect in the zone of the magnetic cell, which is twice as large as the crystal's primitive cell and folds its bands.", "r²SCAN can choose the wrong magnetic order, or give one to a crystal that really has none."], "caution": "Some of these results are doubtful; see the notes after them.", "structure": {"cell": {"a": 4.254, "c": 9.516}, "sites": [["Sr", "2g", 0, 0.5, 0.3603], ["Mn", "1a", 0, 0, 0], ["Te", "2g", 0, 0.5, 0.8216], ["F", "1c", 0.5, 0.5, 0.5], ["F", "1d", 0, 0, 0.5]], "relaxed_in": "r²SCAN", "before_relaxation": {"source": "a calculated one from the Open Quantum Materials Database", "space_group": "P-4m2", "cell": {"a": 4.214, "c": 9.515}, "sites": [["Sr", "2g", 0, 0.5, 0.3574], ["Mn", "1a", 0, 0, 0], ["Te", "2g", 0, 0.5, 0.8225], ["F", "1c", 0.5, 0.5, 0.5], ["F", "1d", 0, 0, 0.5]]}}, "values": {"formation_energy_eV_per_atom": -2.569, "energy_above_hull_meV_per_atom": 5, "cohesive_energy_eV_per_atom": 4.44, "band_gap_eV": 1.95, "gap_is_direct": false, "least_direct_gap_eV": 2.21, "density_g_per_cm3": 5.05, "volume_Å3_per_atom": 24.6, "magnetic_order": "antiferromagnetic", "kind_of_order_is_decided_in_this_method": true, "net_moment_μB_per_formula_unit": 0.0, "formation_energy_with_spin_orbit_eV_per_atom": -2.563, "band_gap_with_spin_orbit_eV": 1.92, "dimensions_of_bonding": 3, "is_polar": false, "nearest_neighbours_Å": {"Sr–F": 2.51, "Mn–Te": 2.72}, "neighbours": {"Sr": "4 F at 2.51 Å and 4 Te at 3.47 Å [SrF₄Te₄ square antiprism]", "Mn": "4 Te at 2.72 Å [MnTe₄ tetrahedron, angles 103 to 113°]", "Te": "2 Mn at 2.72 Å (103° apart) and 4 Sr at 3.47 Å", "F1": "4 Sr at 2.51 Å", "F2": "4 Sr at 2.51 Å"}, "lowest_mixture_of_other_formulas": [{"formula": "SrF2", "space_group": "Fm-3m", "share_of_atoms": 0.429, "formation_energy_eV_per_atom": -4.24, "structure_is_from": "the Materials Project"}, {"formula": "MnTe", "space_group": "P4/nmm", "share_of_atoms": 0.286, "formation_energy_eV_per_atom": -0.607, "structure_is_from": "our own calculations"}, {"formula": "SrTe", "space_group": "Fm-3m", "share_of_atoms": 0.286, "formation_energy_eV_per_atom": -2.041, "structure_is_from": "the Materials Project"}], "energy_above_that_mixture_meV_per_atom": 5}, "notes_on_the_results": {"notes": ["Through its 4 Te and 4 F, Sr shares faces with 4 Sr, edges with 4 Sr and 2 Mn, and corners with 4 Sr and 4 Mn. Through its 4 Te, Mn shares edges with 4 Sr, and corners with 8 Sr and 4 Mn (Mn–Te–Mn 103°).", "The formation energy is relative to fcc Sr (ferromagnetic in r²SCAN, unlike the real metal; the moments lower that metal by about 8 meV per Sr atom), antiferromagnetic δ-Mn (lower in r²SCAN than its usual form), trigonal Te and F₂ molecules.", "The MnTe in the mixture lies 49 meV per atom below its usual form, which is in space group P6_3/mmc (COD 1537607).", "Without a U, the gap in r²SCAN of a compound with moments on an open d shell can be several times too narrow."]}, "run_times": {"relaxation_and_ground_state": ["The learned potential PET-OMat, first guess at the structure, which DFT may not use (7 atoms): 10 s on 4 vCPUs (AMD EPYC).", "r²SCAN single point, 12 runs (spin-polarised): from 8 s (7 atoms, 32 k-points, light settings) to 32 s (14 atoms, 108 k-points) on 4 vCPUs (AMD EPYC), summing to 2.9 min.", "r²SCAN relaxation (7 atoms, 64 k-points, spin-polarised, 6 steps): 37 s on 4 vCPUs (AMD EPYC).", "r²SCAN relaxation (14 atoms, 36 k-points, spin-polarised, 5 steps): 12 s on 16 vCPUs (AMD EPYC).", "r²SCAN single point with band energies, 2 runs (14 atoms, 108 k-points, spin-polarised): 23 s (bands at 21 k-points) and 27 s (bands at 42 k-points) on 16 vCPUs (AMD EPYC).", "r²SCAN single point with band energies, 2 runs (14 atoms, spin-polarised): 27 s (16 k-points, bands at 13 k-points) and 39 s (108 k-points, bands at 6 k-points) on 4 vCPUs (AMD EPYC).", "r²SCAN+SOC single point with band energies (14 atoms, 16 k-points, bands at 13 k-points): 18 s on 16 vCPUs (AMD EPYC).", "Together these used 40 vCPU-minutes."]}}